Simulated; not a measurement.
{"formula": "SrCl2", "space_group": "Fm-3m", "property": "relaxed structure and ground state", "method": {"name": "B3LYP", "program": "dft", "in_general": "The crystal is relaxed with density functional theory in a plane-wave PAW code, using B3LYP, a hybrid functional that was fitted to molecules, with a fifth of exact exchange, with spin. DFT starts from a learned potential's guess (PET-MAD or PET-OMat) where that lies near the starting structure, and from the starting structure too where the guess goes far. A few collinear magnetic orders are tried wherever a moment survives, and the relaxation keeps the starting symmetry unless such an order lowers it. All this is at 0 K, for perfectly ordered crystals, without zero-point energy, spin–orbit coupling, a Hubbard U or long-range dispersion forces. Here r²SCAN relaxes each crystal first and searches its magnetic orders. B3LYP then relaxes it again on a coarser k-mesh, and its energy is corrected to the usual mesh by the change that r²SCAN shows between the two. In HSE06, where we tested it, that leaves an error of about 2 meV per atom in an insulator, and up to 20 in a metal. Where both functionals give a crystal no moments and a gap of over 0.15 eV, and r²SCAN shows that the coarser mesh displaces its structure, that is corrected in the same way."}, "structure": {"cell": {"a": 7.091}, "sites": [["Sr", "4a", 0, 0, 0], ["Cl", "8c", 0.25, 0.25, 0.25]], "relaxed_in": "B3LYP", "starting_structure": "a measured one from the Crystallography Open Database", "before_relaxation": {"space_group": "Fm-3m", "cell": {"a": 6.971}, "sites": [["Sr", "4a", 0, 0, 0], ["Cl", "8c", 0.25, 0.25, 0.25]]}}, "values": {"volume_Å3_per_atom": 29.72, "density_g_per_cm3": 2.95, "formation_energy_eV_per_atom": -2.773, "band_gap_eV": 6.74, "least_direct_gap_eV": 7.08, "magnetic_order": "none"}, "measured": ["Measured at an unlisted temperature: a = 6.971 Å (Brauer and Müller, Zeitschrift für anorganische und allgemeine Chemie 295, 218, 1958; COD 1541509). The relaxed volume is 5.2% larger."], "notes_on_the_results": {"notes": ["Relaxed SrCl₂: space group Fm-3m, 3 atoms in the primitive cell, 29.72 Å³ per atom, 2.95 g/cm³", "Neighbours: Sr has 8 Cl at 3.07 Å [SrCl₈ cube]. Cl has 4 Sr at 3.07 Å.", "Formation energy: −2.773 eV per atom, from fcc Sr (space group Fm-3m) and Cl₂ molecules.", "Magnetism: no moments.", "r²SCAN had relaxed the crystal to 28.52 Å³ per atom.", "Band gap (B3LYP): 6.74 eV, indirect, from X to Γ. The least direct gap is 7.08 eV, at Γ. On this structure r²SCAN's gap is 5.78 eV, and its least direct gap is 6.01 eV."]}, "run_times": {"this_calculation": ["r²SCAN single point, 4 runs (3 atoms): from 1 s to 4 s (both of those: 432 k-points) on 4 vCPUs, summing to 9 s.", "r²SCAN relaxation (3 atoms, 5×5×5 k-mesh, 3 steps): 6 s on 4 vCPUs (Intel Xeon).", "B3LYP relaxation (3 atoms, 4×4×4 k-mesh, 3 steps): 7 s on 16 vCPUs (Intel Xeon).", "r²SCAN single point with band energies, 2 runs (3 atoms, 5×5×5 k-mesh): 3 s (bands at 5 k-points) and 4 s (bands at 29 k-points) on 4 vCPUs (Intel Xeon).", "B3LYP single point (3 atoms, 4×4×4 k-mesh): 7 s on 16 vCPUs (Intel Xeon).", "Together these used 5.2 vCPU-minutes."]}}